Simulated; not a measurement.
{"formula": "K4RuO5", "space_group": "C2", "property": "band gap", "method": {"name": "HSE06, without phonons or spin–orbit coupling", "program": "dft", "known_error": "In our one test on a magnet of a 4d or 5d metal HSE06's gap was about 2 eV wider than the measured one, and in 44 magnetic insulators of 3d metals it missed by 0.7 eV on average."}, "notes": ["Whether the gap is direct is judged in the zone of the magnetic cell, which is twice as large as the crystal's primitive cell and folds its bands.", "Excitations within a partly filled d shell can absorb light far below this gap.", "The remaining notes are on the crystal's structure and ground state.", "r²SCAN can choose the wrong magnetic order, or give one to a crystal that really has none."], "caution": "The crystal's structure or ground state is in some doubt; see the notes after the results.", "structure": {"cell": {"a": 11.13, "b": 5.617, "c": 7.562, "beta": 130.65}, "sites": [["K", "4c", 0.1199, 0, 0.8308], ["K", "4c", 0.1958, 0.5366, 0.6034], ["Ru", "2a", 0, 0.4814, 0], ["O", "2a", 0, 0.1629, 0], ["O", "4c", 0.0731, 0.4926, 0.824], ["O", "4c", 0.1847, 0.6179, 0.2458]], "relaxed_in": "r²SCAN", "starting_structure": "a calculated one from the Alexandria database"}, "values": {"band_gap_eV": 2.66, "gap_type": "indirect", "least_direct_gap_eV": 2.69}, "ground_state": {"method": "r²SCAN", "program": "dft", "energy_above_hull_meV_per_atom": 25, "band_gap_eV": 1.35, "magnetic_order": "antiferromagnetic"}, "notes_on_the_results": {"notes": ["The remaining notes are on the crystal's structure and ground state.", "The crystal's relaxation began in space group I4 with 10 atoms in the primitive cell, and didn't keep that symmetry.", "The crystal lies 25 meV per atom above another structure of this formula, one built by analogy with a form of K₄MoO₅, in space group P-1.", "The ground state leaves out spin–orbit coupling, which is strong on Ru, and can change or remove the moments, and with them the order and any gap."]}, "run_times": {"this_property": ["HSE06 single point with band energies (20 atoms, 24 k-points, bands at 5 k-points, spin-polarised): 61 s on 16 vCPUs (AMD EPYC)."]}}